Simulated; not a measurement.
{"fragment": "H", "formula": "H", "covered_by": "NH*, 8 in the cell, or 7.1 a nm²", "face": "Mo(110)", "about": "Part of a network of reactions for the thermal atomic layer deposition of Mo on itself. The slab was cut from the crystal at rev-vdW-DF2's lattice (a = 3.149 Å), and is 6.7 Å thick, with its lowest 50% of atoms held. In rev-vdW-DF2's tests of this slab with Cl, CO and an adatom, a finer k-mesh than the energies' moved an energy of adsorption by up to 0.03 eV (1.5%), a wider cell (where the site was the same) by 0.02 eV (0.8%), and more held layers by 0.02 eV (0.9%), where the percentages are of those energies' mean size. ", "method": "Plane-wave PAW DFT in our DFT code. rev-vdW-DF2 made the structures and vibrations, from starts that learned potentials proposed, and r²SCAN+rVV10, optB88-vdW and RPBE are single points on those structures. optB88-vdW is close kin to rev-vdW-DF2, so their agreement shows little. RPBE has no dispersion, so it binds large fragments too weakly, to the slab and to each other. A star marks what is adsorbed. Energies are electronic, with no zero-point energy unless they say so. PET-MAD ran with D3 dispersion. The slab is Mo64, with its lowest 32 atoms held, in a cell of 1.12 nm² by 22.5 Å, with a dipole correction. Its k-mesh is 2×2 shifted for structures and 3×3 for energies, which are extrapolated from a Gaussian smearing of 0.2 eV. Each energy had a search for lower electronic states. rev-vdW-DF2's also tested for a magnet, and the other methods have spin only where it found one. In a bond or a structure the slab's atoms are marked (s) and the layer's (l), and z is from the slab's highest atom under the layer alone. Atoms count as bonded within 1.22 times the sum of their covalent radii plus 0.1 Å, and hollows of different stacking aren't told apart. Wavenumbers are with the slab held still, so by the reduced mass the stretch of a bond to one of its atoms is too low, by up to about half where that atom is much the lighter. The layer is held still too, so the stretch of a heavy atom's bond to one of its light atoms can be several times too low. The layer's copies are spectators, and whatever the equation names is added to them. Every structure has that same count, which stay whole on the slab but are arranged anew, and its energy is taken against the layer alone, as its own search arranged it, which needn't be the lowest way. What is added can squeeze the spectators into the rest of a small cell, which can cost more than on a wide face at this coverage. Only a metal atom that is added, bare or in a complex, may bond to spectators, and not if one of its ligands is their like. Any other bond to one counts as another species, and so as another step. Whether such a layer would form, or last at a process's temperature, isn't tested here.", "the_layer_alone_in_rev-vdW-DF2": {"copies_by_their_bonds": {"N to 3 Mo": 6, "N to 4 Mo": 2}}, "known_errors": ["Against 9 binding energies of H, O and small molecules on Ru, Rh and Ir, derived from measurements, the mean absolute error was 0.33 eV (29% of the mean size) in rev-vdW-DF2, 0.49 (43%) in r²SCAN+rVV10, 0.33 (29%) in optB88-vdW and 0.29 (25%) in RPBE. In rev-vdW-DF2, all of them were too strong. RPBE's error is mostly that of NH₃ and two alkanes, which it binds too weakly or not at all. In rev-vdW-DF2, 7 differences between them of over 0.2 eV (0.61 on average) were 25% off, and 100% had the right sign. So rev-vdW-DF2 missed our pass mark (0.2 eV and 25%, with differences under 50% off and 85% right in sign). Trends between faces are barely tested. No measured case had a halogen, a precursor or a large ligand, or was on Mo or a compound.", "That check is of clean faces. Among spectators only two values were checked, water's binding among O on Ru and CO's barrier to burning among O on Rh (with 0.44 of a layer, against the measured 0.5), and the mean absolute error was 0.18 eV (20% of the mean size) in rev-vdW-DF2, 0.33 (37%) in r²SCAN+rVV10, 0.18 (21%) in optB88-vdW and 0.27 (30%) in RPBE. These are too few for a pass.", "A lower arrangement may exist. A fragment that is no step's reactant has seldom had such a start.", "Of 161 random states and tops on covered faces, a search twice as long from another seed found one lower by over 0.1 eV for 29 (18%), by 1.12 eV at most, and only a higher one for 25. It found one for 1 of the 2 that had none.", "In 14 random cases with no spin in the narrower cells, VASP's r²SCAN+rVV10 gave the saddles' heights over their two ends within 0.008 eV of this program's on average (1.0% of their mean size), and 0.04 eV at worst."], "search": "The learned potential PET-MAD relaxed 56 starts, and then 32 changes to the lowest. Another learned potential relaxed the lowest again. DFT relaxed 3 of the proposed structures.", "reaction": "0.5 H2(g) → H*", "its_energy_eV": {"covered": {"rev-vdW-DF2": -0.55, "r²SCAN+rVV10": -0.66, "optB88-vdW": -0.5, "RPBE": -0.41, "range": "0.25 eV, 47% of their mean size (0.16 eV without RPBE)", "signs": "agree"}, "clean": {"rev-vdW-DF2": -0.7, "r²SCAN+rVV10": -0.81, "optB88-vdW": -0.67, "RPBE": -0.58}}, "rise_from_the_clean_face_eV": {"rev-vdW-DF2": 0.16, "r²SCAN+rVV10": 0.16, "optB88-vdW": 0.17, "RPBE": 0.17, "range": "0.01 eV, 6% of their mean size (0.01 eV without RPBE)", "signs": "agree"}, "in_rev-vdW-DF2": {"bonded": "H to 3 Mo", "bonded_on_the_clean_face": "H to 3 Mo", "bonds_to_the_slab_Å": {"H1–Mo(s)": [1.93, 2.03, 2.1]}, "bader_charge_e": -0.44, "work_function_eV": {"the_layer_alone": 3.26, "with_it": 3.25}, "wavenumbers_cm-1": "643 784 1181", "to_the_nearest_spectators_Å": ["H1–N(l) 3.14", "H1–N(l) 3.15", "H1–N(l) 3.18"], "structure_Å": "H1 0.00 0.00 0.98; Mo(s) -1.46 -0.96 -0.07; Mo(s) 0.48 1.71 -0.13; Mo(s) 1.24 -0.88 -0.21; N(l) 2.58 -1.79 1.11; N(l) -3.14 0.30 1.01; N(l) -1.82 -2.60 1.15"}, "run_times": ["a search for a fragment's layers with the learned potential PET-MAD (100 atoms): 1,037 s on 16 vCPUs (AMD EPYC).", "anneals by molecular dynamics, and relaxations with a learned potential, and not DFT (80 atoms): 88 s on one shared H100.", "relaxations with a learned potential, and not DFT, 2 runs (80 to 81 atoms): 1 s each on one shared H100.", "rev-vdW-DF2 relaxation of a slab in our DFT code, 8 runs (80 to 81 atoms): 45 to 83 s each on 16 vCPUs (AMD EPYC).", "rev-vdW-DF2 single point on a slab in our DFT code, with a search for lower electronic states, 3 runs (80 to 81 atoms): 21 to 276 s each on 16 vCPUs (AMD EPYC).", "a search for a fragment's poses with the learned potential PET-MAD (65 atoms): 28 s on 16 vCPUs (AMD EPYC).", "a search for a fragment's poses among spectators with the learned potential PET-MAD (81 atoms): 158 s on 16 vCPUs (AMD EPYC).", "r²SCAN+rVV10 single point on a slab in our DFT code, with a search for lower electronic states, 2 runs (80 to 81 atoms): 154 to 165 s each on 16 vCPUs (AMD EPYC).", "optB88-vdW single point on a slab in our DFT code, with a search for lower electronic states, 2 runs (80 to 81 atoms): 37 to 39 s each on 16 vCPUs (AMD EPYC).", "RPBE single point on a slab in our DFT code, with a search for lower electronic states, 2 runs (80 to 81 atoms): 35 to 37 s each on 16 vCPUs (AMD EPYC).", "rev-vdW-DF2 force constants of an adsorbate by finite differences in our DFT code (81 atoms): 73 s on 16 vCPUs (AMD EPYC)."]}